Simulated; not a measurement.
{"formula": "InCrF4", "space_group": "C2/c", "property": "relaxed structure and formation energy", "method": {"name": "r²SCAN+U (U = 1 eV on Cr)", "program": "dft", "known_error": "On oxides and halides with a U in our tests, it missed measured formation enthalpies by 0.03 eV per atom and volumes by 1% on average. Its competing phases and elements may have used one too. Put on one zero, their energies agreed within 0.13 meV per atom in nine of ten, but about one magnetic run in fifty ended in another state."}, "notes": ["A learned potential took the relaxation's first steps, and DFT finished it. No distortion of lower symmetry was looked for, except any that an order of spins or orbitals brings, so the crystal may be unstable against one.", "The hull is built from a list of measured and predicted phases of these elements, in the same method. Most of those were relaxed by a learned potential and then loosely by DFT, which in a few left the potential's cell as it was.", "The energies of the metals with a U, and of O₂, F₂ and Cl₂, each have a shift that is fitted to measured formation enthalpies.", "In our tests on fluorides of Cr and Co, the method favoured the metal's higher valence by about 0.2 eV per metal atom, which bears on the energy above the hull.", "A label such as F1 counts that element's sites, in the structure's order.", "The formation energy is relative to tetragonal In, Cr's fitted energy and F₂'s fitted energy.", "Our list of phases has no other structure of this formula, so none was compared.", "In our tests on five chlorides and bromides, the gap in r²SCAN with a U was up to 1.5 eV too narrow. We have tested no fluoride, whose gap may be several eV too narrow.", "r²SCAN+U can choose the wrong magnetic order, or give one to a crystal that really has none."], "structure": {"cell": {"a": 13.374, "b": 5.002, "c": 5.362, "beta": 107.07}, "sites": [["In", "4e", 0, 0.2323, 0.25], ["Cr", "4c", 0.25, 0.25, 0], ["F", "8f", 0.1119, 0.3842, 0.9264], ["F", "8f", 0.2099, 0.05, 0.6774]], "relaxed_in": "r²SCAN+U (U = 1 eV on Cr)", "before_relaxation": {"source": "a calculated one from the Alexandria database", "space_group": "C2/c", "cell": {"a": 13.613, "b": 5.123, "c": 5.489, "beta": 106.66}, "sites": [["In", "4e", 0, 0.2359, 0.25], ["Cr", "4c", 0.25, 0.25, 0], ["F", "8f", 0.1115, 0.3782, 0.928], ["F", "8f", 0.2095, 0.0464, 0.681]]}}, "values": {"formation_energy_eV_per_atom": -2.658, "energy_above_hull_meV_per_atom": 0, "band_gap_eV": 1.2, "gap_is_direct": true, "least_direct_gap_eV": 1.2, "density_g_per_cm3": 4.7, "volume_Å3_per_atom": 14.29, "magnetic_order": "antiferromagnetic", "kind_of_order_is_decided_in_this_method": true, "net_moment_μB_per_formula_unit": 0.0, "dimensions_of_bonding": 3, "is_polar": false, "nearest_neighbours_Å": {"Cr–F": 1.89, "In–F": 2.45}, "neighbours": {"In": "4 F (2 at 2.45 and 2 at 2.71 Å) [InF₄, all to one side, with angles of 69, 77, 86 and 147°; 4 more F at 3.19 to 3.27 Å]", "Cr": "6 F (2 at 1.89 and 4 at 1.93 Å) [CrF₆ octahedron]", "F1": "1 Cr at 1.89 Å and 2 In at 2.45 and 2.71 Å", "F2": "2 Cr at 1.93 Å (143° apart)"}, "shortest_distances_of_other_pairs_Å": {"In–In": 3.55, "Cr–Cr": 3.67, "In–Cr": 3.95}, "lowest_mixture_of_other_formulas": [{"formula": "CrF3", "space_group": "R-3c", "share_of_atoms": 0.667, "formation_energy_eV_per_atom": -3.044, "structure_is_from": "the Materials Project"}, {"formula": "InF2", "space_group": "C2/c", "share_of_atoms": 0.25, "formation_energy_eV_per_atom": -2.512, "structure_is_from": "Alexandria"}, {"formula": "In", "share_of_atoms": 0.083}], "energy_above_that_mixture_meV_per_atom": 0}, "notes_on_the_results": {"notes": ["Through its 4 F, In shares edges with 2 In, and corners with 4 Cr. Through its 6 F, Cr shares corners with 4 In and 4 Cr (Cr–F–Cr 143°).", "The relaxed crystal is itself among the listed phases, one from Alexandria.", "Occupations of the d shells' natural orbitals, out of 1 for each spin, with U = 1 eV on Cr: Cr, majority 0.98 × 2, 0.97, 0.26, 0.22 and minority 0.21, 0.18, 0.09 × 2, 0.08.", "The band gap is direct, at Γ."]}, "run_times": {"relaxation_and_ground_state": ["The learned potential PET-OMat, first guess at the structure, which DFT may not use (12 atoms): 9 s on 4 vCPUs (AMD EPYC).", "r²SCAN+U single point, 7 runs (12 atoms): from 11 s (120 k-points, light settings) to 17 s (120 k-points, spin-polarised, light settings) on 4 vCPUs (AMD EPYC), summing to 1.7 min.", "r²SCAN+U single point, 9 runs (spin-polarised): from 8 s to 16 s (both of those: 24 atoms, 60 k-points, light settings) on 16 vCPUs (AMD EPYC), summing to 1.7 min.", "r²SCAN+U relaxation, 3 runs (12 atoms, spin-polarised): from 17 s (243 k-points, 2 steps) to 30 s (243 k-points, 5 steps) on 16 vCPUs (AMD EPYC), summing to 69 s.", "r²SCAN+U single point with band energies, 2 runs (12 atoms, 243 k-points, spin-polarised): 19 s (bands at 7 k-points) and 29 s (bands at 192 k-points) on 16 vCPUs (AMD EPYC).", "Together these used 66 vCPU-minutes."]}}